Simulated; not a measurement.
{"formula": "Mn(NH3)2Br2", "space_group": "C2/m", "property": "effective masses", "method": {"name": "r²SCAN+U+rVV10 without spin–orbit coupling or phonons, as the bare bands' conductivity masses, averaged over each edge's carriers at 300 K", "program": "The DFT code and BoltzTraP2 26.3.1"}, "notes": ["A carrier's mass is the harmonic mean over directions.", "The distance to the next band is the least at one k-point, among the states within 0.1 eV of the edge.", "The moments are held in their order, which a real crystal may have lost at 300 K. Another order, even of nearly the same energy, can halve or double a heavy mass.", "These masses can depend strongly on the U, and with the same U two codes differed by a quarter in one of our tests. Real carriers in such a crystal may hop as small polarons, which are left out.", "The remaining notes are on the crystal's structure and ground state.", "In our tests on oxides of divalent Mn or Ni, the gap in r²SCAN with a U was mostly too narrow, by up to 1.8 eV.", "r²SCAN+U+rVV10 can choose the wrong magnetic order, or give one to a crystal that really has none."], "caution": "Some of these results are doubtful; see the notes after them.", "values": {"electron_mass_mₑ": 0.37, "electron_masses_by_direction_mₑ": {"at 5° from the normal to the ab plane": 0.35, "along b": 0.36, "at 5° from a": 0.4}, "electron_density_of_states_mass_mₑ": 0.36, "effective_density_of_conduction_states_at_300_K_per_cm3": 5.4e+18, "distance_to_the_next_conduction_band_of_its_spin_eV": 0.33, "hole_mass_mₑ": 3.9, "hole_masses_by_direction_mₑ": {"along c": 1.7, "along b": 12, "along a": 12}, "hole_density_of_states_mass_mₑ": 8.6, "effective_density_of_valence_states_at_300_K_per_cm3": 6.3e+20, "distance_to_the_next_valence_band_of_its_spin_eV": 0.56}, "structure": {"cell": {"a": 8.384, "b": 8.329, "c": 3.996, "beta": 90.6}, "sites": [["Mn", "2a", 0, 0, 0], ["N", "4i", 0.2597, 0, 0.0053], ["H", "4i", 0.3084, 0, 0.7732], ["H", "8j", 0.1935, 0.4023, 0.8746], ["Br", "4h", 0, 0.2289, 0.5]], "relaxed_in": "r²SCAN+U+rVV10 (U = 1.7 eV on Mn)", "starting_structure": "a guess, made by putting other elements into another crystal's structure, and relaxing or resizing it with learned potentials"}, "ground_state": {"method": "r²SCAN+U+rVV10", "program": "dft", "energy_above_hull_meV_per_atom": 0, "magnetic_order": "antiferromagnetic"}, "notes_on_the_results": {"notes": ["The magnetic cell is twice as large as the crystal's primitive cell. That folds the bands, so the next band can be the same one, brought from another wavevector."], "on_the_method": {"known_error": "We have no test on magnets or on bands as narrow as its holes', whose masses depend strongly on the functional and the U, and whose real carriers often hop as small polarons."}}, "run_times": {"this_property": ["r²SCAN+U+rVV10 single point with band energies, 6 runs (22 atoms, 150 k-points, spin-polarised): from 13 s (bands at 57 k-points) to 63 s (bands at 261 k-points) on 16 vCPUs, summing to 2.6 min.", "BoltzTraP2, band interpolation and Boltzmann transport (22 atoms, 8 bands, 686 irreducible k-points): 18 s on 4 vCPUs (Intel Xeon).", "Together these used 42 vCPU-minutes."]}}